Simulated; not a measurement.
{"property": "adsorption energy", "adsorbate": "H2S", "adsorbate_name": "hydrogen sulfide", "adsorbate_formula": "H2S", "surface": "θ-TaN(0001), with a full layer of NH in the places of the next N", "series": ["Adsorption of the hydrides of Si, P, S and Cl on θ-TaN(0001), with a full layer of NH in the places of the next N, changing the element", "Adsorption of H2S on NHx-ended nitrides, changing the nitride"], "definition": "The energy of the slab with one adsorbate, less those of the relaxed clean slab and the free adsorbate, so that a negative one means binding. It has no zero-point, thermal or spin–orbit term.", "method": "Plane-wave PAW DFT, with a dipole correction and Gaussian smearing of 0.2 eV, extrapolated to none. r²SCAN+rVV10 relaxed the slabs at a cutoff of 570 eV with a shifted 2×2 mesh, and their energies are single points with a shifted 3×3 mesh. rev-vdW-DF2 and vdW-DF2 each relaxed the lowest structure and its references again, with no search of its own (so a looser form may be lower in it) and with the slab scaled to its own lattice, at 510 eV (570 for vdW-DF2). The free adsorbate is in a box, at Γ with 0.01 eV of smearing. The DFT code's cutoffs are the middle of a smooth edge, and its single points have its search for lower electronic states. The slab's runs have no spin.", "slab": "The slab was cut from the bulk crystal, with 7 atomic layers, and Ta outermost on both sides. The lowest 3 are held at the bulk's places. Its cell has 48 Ta, 48 N and 12 H, and one adsorbate on one side, which is 1.12 per nm².", "search": "The learned potential PET-MAD with D3 and another learned potential proposed poses from 208 starts and 24 further moves. DFT took a few steps in 10 trials, and went on to relax 4. The search was for the whole molecule, and didn't look for its reactions, whose products may lie much lower. Starts were put in contact, so a barrier may lie between the gas and a structure here.", "known_errors": "This sort of face wasn't checked against measurements. On others r²SCAN+rVV10 mostly bound small adsorbates too strongly, with mean errors of 23% for atoms, radicals and CO on bare metals, 31% for other molecules there and 41% on bare conducting compounds. Against the RPA on its own structures, on Cu, Ru, Mo and TiN, r²SCAN+rVV10 bound molecules more strongly by 0.42 eV on average (44%, in 38 cases), and atoms and radicals by 0.45 eV (12%, in 17). rev-vdW-DF2 did so by 21% and 13%. In 70 random cases, two searches that were at least as thorough as this one differed by over 0.05 eV in five (by up to 1.2 eV, or about 50%), and in a sixth only one of them found a minimum with the molecule whole. So a lower structure is missed in a few per cent or more. In 25 cases, 1.3 to 2 times the area moved the energy by 0.02 eV on average (1%), and 0.19 at most. On ten metallic faces two more held layers moved CO's and O's energies by 0.06 eV on average (2%), and by 0.13 at most.", "notes": ["θ-TaN has the structure of WC, and isn't the usual hexagonal phase, ε. Barrier films are mostly cubic or amorphous. The full, ordered layer is an idealised ending."], "adsorption_energy_eV": {"r²SCAN+rVV10": -0.26, "rev-vdW-DF2": -0.22, "vdW-DF2": -0.21}, "agreement": "The 3 functionals agree on the sign. They span 0.05 eV, or 19% of r²SCAN+rVV10's value.", "in_r²SCAN+rVV10": {"geometry": {"about": "A bond here is a distance within 0.4 Å of the sum of two covalent radii, or 0.3 Å with H.", "binding": "No atom of it is within bonding distance of the surface, and it has no ordinary hydrogen bond.", "pair_that_comes_nearest_to_a_bond_ang": {"adsorbate H to surface Ta": 3.09}, "height_of_its_lowest_S_over_the_outermost_N_ang": 3.22, "its_most_changed_bonds_free_and_adsorbed_ang": {"S–H": [[1.341, 1.353], [1.341, 1.342]]}, "largest_move_in_the_slab_but_for_H_ang": {"Ta": 0.02}, "shortest_distance_to_its_periodic_images_ang": 8.78}, "parts_of_the_energy_eV": {"straining_the_slab": 0.03, "straining_the_adsorbate": 0.0, "joining_the_two_in_those_shapes": -0.29}, "rVV10's_term_within_the_whole_eV": -0.15, "bader_charges_e": {"net_on_the_adsorbate's_atoms": -0.02}, "dipole_of_the_free_adsorbate_debye": 1.01, "work_function_clean_and_covered_eV": [2.97, 3.43], "d_band_centre_of_the_clean_site_from_the_fermi_level_eV": {"Ta": 2.13}, "vibrations": {"about": "Harmonic and unscaled. The slab is fixed. Modes against the surface are rough, and those under 100 cm⁻¹ aren't listed.", "free_per_cm": [2717, 2702, 1202], "adsorbed_per_cm": [2695, 2552, 1194, 392, 214], "change_of_zero_point_energy_on_adsorption_eV": 0.04}, "structure": {"about": "In Å, from the slab's nearest atom, with z along the outward normal.", "cell_ang": [[10.15, 0.0, 0.0], [-5.075, 8.79, 0.0], [0.0, 0.0, 28.0]], "adsorbate": ["S -1.00 -1.44 2.21", "H -0.94 -1.55 0.87", "H -1.66 -0.27 2.13"], "nearest_atoms_of_the_slab": ["H 0.00 0.00 0.00", "H -2.76 -1.59 0.00", "H -0.02 -3.15 0.00", "N -0.08 -0.09 -1.00", "N -2.65 -1.57 -1.00", "N -0.09 -3.05 -1.00", "H -2.64 1.39 0.00", "Ta -0.94 -1.57 -2.22", "H 2.45 -1.56 0.00", "H -2.63 -4.49 0.00", "N -2.64 1.37 -1.01", "N 2.45 -1.57 -1.01", "N -2.64 -4.50 -1.01"]}}, "as_the_other_functionals_relaxed_it": {"rev-vdW-DF2": {"lattice_longer_by_percent": 0.3, "distance_from_its_H_to_Ta_ang": 3.15}, "vdW-DF2": {"lattice_longer_by_percent": 2.7, "distance_from_its_S_to_H_ang": 2.97}}, "orbital_levels_from_the_vacuum_eV": {"about": "An empty level within 1.2 eV of the vacuum is left out.", "r²SCAN+rVV10": {"free_adsorbate": {"highest_filled": -6.54}}}, "runs_below": "They are those on the slab with its adsorbate, and any that ran out of memory. The references' had like inputs, and are left out with their warnings. The first steps were stopped after six on purpose, which the DFT code can call a failure.", "run_times": ["relaxations with a learned potential, and not DFT (111 atoms): 25 s on one shared H100.", "search for poses with the learned potential PET-MAD-S 1.6.0 and D3 (111 atoms): 651 s on 16 vCPUs (AMD EPYC).", "r²SCAN+rVV10 first steps from several poses in the DFT code, 3 runs (111 atoms): 568 to 1,076 s each on 8 vCPUs (AMD EPYC).", "r²SCAN+rVV10 relaxation, 2 runs (111 atoms): 146 to 484 s each on 8 vCPUs (AMD EPYC).", "r²SCAN+rVV10 forces at displaced structures, for vibrations, in the DFT code (111 atoms): 1,822 s on 8 vCPUs (AMD EPYC).", "run in the DFT code that needed more memory, 2 runs: 1,082 to 1,138 s each on 8 vCPUs (AMD EPYC).", "r²SCAN+rVV10 single point (111 atoms): 836 s on 16 vCPUs (Intel Xeon).", "r²SCAN+rVV10 single point, 3 runs (111 atoms): 690 to 865 s each on 8 vCPUs (AMD EPYC).", "rev-vdW-DF2 relaxation (111 atoms): 225 s on 8 vCPUs (AMD EPYC).", "rev-vdW-DF2 single point (111 atoms): 206 s on 8 vCPUs (AMD EPYC).", "vdW-DF2 relaxation (111 atoms): 555 s on 8 vCPUs (AMD EPYC).", "vdW-DF2 single point (111 atoms): 227 s on 8 vCPUs (AMD EPYC)."]}